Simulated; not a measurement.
{"formula": "C10H16Br2N2O2S", "space_group": "P-1", "property": "electric field gradients and quadrupole couplings", "method": {"name": "r²SCAN+rVV10", "program": "dft", "known_error": "In our tests on 74 crystals, 83 quadrupole couplings of various elements lay typically 10% from the measured ones, and within 25% four times in five, though small ones can be far off."}, "notes": ["The gradients are for atoms at rest. Vzz is the tensor's principal value of largest size. A coupling is the size of eQVzz/h, for the isotope's tabulated quadrupole moment Q (Stone, IAEA, INDC(NDS)-0833, 2021). A site's number counts its element's sites in the structure's order.", "Our tests had no ²H, and no ¹⁴N in a molecule. Where water or a CH₃, NH₃ or NH₄ group turns, a measured coupling is an average, and can be far smaller.", "The remaining notes are on the crystal's structure and ground state.", "In a crystal of molecules, the gap in r²SCAN+rVV10 was typically 35 to 45% narrower than by G₀W₀ in our tests."], "structure": {"cell": {"a": 7.161, "b": 9.379, "c": 10.036, "alpha": 87.11, "beta": 75.67, "gamma": 82.54}, "sites": [["C", "2i", 0.0547, 0.1927, 0.1703], ["C", "2i", 0.1285, 0.8354, 0.5924], ["C", "2i", 0.147, 0.3, 0.2306], ["C", "2i", 0.1782, 0.6753, 0.5569], ["C", "2i", 0.1791, 0.5079, 0.8091], ["C", "2i", 0.2149, 0.8229, 0.114], ["C", "2i", 0.2174, 0.9444, 0.791], ["C", "2i", 0.2611, 0.692, 0.0258], ["C", "2i", 0.3623, 0.5755, 0.8086], ["C", "2i", 0.3877, 0.8413, 0.819], ["H", "2i", 0.002, 0.8777, 0.5535], ["H", "2i", 0.0762, 0.8155, 0.1873], ["H", "2i", 0.0724, 0.5225, 0.9068], ["H", "2i", 0.1335, 0.9982, 0.8841], ["H", "2i", 0.1415, 0.6571, 0.4604], ["H", "2i", 0.2165, 0.2563, 0.3122], ["H", "2i", 0.2158, 0.9262, 0.0606], ["H", "2i", 0.2464, 0.3538, 0.1503], ["H", "2i", 0.2175, 0.3929, 0.7914], ["H", "2i", 0.2506, 0.8913, 0.5384], ["H", "2i", 0.2714, 0.0266, 0.7154], ["H", "2i", 0.3313, 0.6363, 0.5462], ["H", "2i", 0.447, 0.5976, 0.7052], ["H", "2i", 0.4517, 0.4933, 0.8543], ["H", "2i", 0.4658, 0.8952, 0.8785], ["H", "2i", 0.4885, 0.812, 0.7209], ["O", "2i", 0.1031, 0.1682, 0.0462], ["O", "2i", 0.2306, 0.5732, 0.0799], ["N", "2i", 0.0889, 0.866, 0.7386], ["N", "2i", 0.331, 0.7067, 0.8885], ["S", "2i", 0.0364, 0.5613, 0.682], ["Br", "2i", 0.3057, 0.2625, 0.5386], ["Br", "2i", 0.4062, 0.8146, 0.2262]], "relaxed_in": "r²SCAN+rVV10", "starting_structure": "a measured one from the Crystallography Open Database"}, "values": {"sites": {"C1": {"Vzz_1e21_V_per_m2": 3.08, "asymmetry": 0.38}, "C2": {"Vzz_1e21_V_per_m2": 2.99, "asymmetry": 0.73}, "C3": {"Vzz_1e21_V_per_m2": 3.35, "asymmetry": 0.4}, "C4": {"Vzz_1e21_V_per_m2": 3.39, "asymmetry": 0.36}, "C5": {"Vzz_1e21_V_per_m2": 3.83, "asymmetry": 0.32}, "C6": {"Vzz_1e21_V_per_m2": 4.17, "asymmetry": 0.38}, "C7": {"Vzz_1e21_V_per_m2": 3.46, "asymmetry": 0.5}, "C8": {"Vzz_1e21_V_per_m2": 3.26, "asymmetry": 0.43}, "C9": {"Vzz_1e21_V_per_m2": 3.04, "asymmetry": 0.71}, "C10": {"Vzz_1e21_V_per_m2": 3.4, "asymmetry": 0.35}, "H1": {"Vzz_1e21_V_per_m2": 2.61, "asymmetry": 0.05, "isotope": "2H", "quadrupole_coupling_size_MHz": 0.18, "highest_NQR_line_MHz": 0.138}, "H2": {"Vzz_1e21_V_per_m2": 2.74, "asymmetry": 0.02, "isotope": "2H", "quadrupole_coupling_size_MHz": 0.189, "highest_NQR_line_MHz": 0.143}, "H3": {"Vzz_1e21_V_per_m2": 2.81, "asymmetry": 0.04, "isotope": "2H", "quadrupole_coupling_size_MHz": 0.194, "highest_NQR_line_MHz": 0.148}, "H4": {"Vzz_1e21_V_per_m2": 2.66, "asymmetry": 0.08, "isotope": "2H", "quadrupole_coupling_size_MHz": 0.184, "highest_NQR_line_MHz": 0.141}, "H5": {"Vzz_1e21_V_per_m2": 2.7, "asymmetry": 0.06, "isotope": "2H", "quadrupole_coupling_size_MHz": 0.186, "highest_NQR_line_MHz": 0.142}, "H6": {"Vzz_1e21_V_per_m2": 2.46, "asymmetry": 0.03, "isotope": "2H", "quadrupole_coupling_size_MHz": 0.17, "highest_NQR_line_MHz": 0.128}, "H7": {"Vzz_1e21_V_per_m2": 2.74, "asymmetry": 0.03, "isotope": "2H", "quadrupole_coupling_size_MHz": 0.189, "highest_NQR_line_MHz": 0.143}, "H8": {"Vzz_1e21_V_per_m2": 2.68, "asymmetry": 0.03, "isotope": "2H", "quadrupole_coupling_size_MHz": 0.186, "highest_NQR_line_MHz": 0.14}, "H9": {"Vzz_1e21_V_per_m2": 2.63, "asymmetry": 0.08, "isotope": "2H", "quadrupole_coupling_size_MHz": 0.182, "highest_NQR_line_MHz": 0.14}, "H10": {"Vzz_1e21_V_per_m2": 2.64, "asymmetry": 0.08, "isotope": "2H", "quadrupole_coupling_size_MHz": 0.183, "highest_NQR_line_MHz": 0.14}, "H11": {"Vzz_1e21_V_per_m2": 2.57, "asymmetry": 0.07, "isotope": "2H", "quadrupole_coupling_size_MHz": 0.178, "highest_NQR_line_MHz": 0.136}, "H12": {"Vzz_1e21_V_per_m2": 2.65, "asymmetry": 0.03, "isotope": "2H", "quadrupole_coupling_size_MHz": 0.183, "highest_NQR_line_MHz": 0.139}, "H13": {"Vzz_1e21_V_per_m2": 2.64, "asymmetry": 0.07, "isotope": "2H", "quadrupole_coupling_size_MHz": 0.182, "highest_NQR_line_MHz": 0.14}, "H14": {"Vzz_1e21_V_per_m2": 2.62, "asymmetry": 0.08, "isotope": "2H", "quadrupole_coupling_size_MHz": 0.181, "highest_NQR_line_MHz": 0.139}, "H15": {"Vzz_1e21_V_per_m2": 2.69, "asymmetry": 0.05, "isotope": "2H", "quadrupole_coupling_size_MHz": 0.186, "highest_NQR_line_MHz": 0.142}, "H16": {"Vzz_1e21_V_per_m2": 2.56, "asymmetry": 0.06, "isotope": "2H", "quadrupole_coupling_size_MHz": 0.177, "highest_NQR_line_MHz": 0.136}, "O1": {"Vzz_1e21_V_per_m2": -14.8, "asymmetry": 0.27, "isotope": "17O", "quadrupole_coupling_size_MHz": 9.17, "highest_NQR_line_MHz": 2.71}, "O2": {"Vzz_1e21_V_per_m2": -14.5, "asymmetry": 0.31, "isotope": "17O", "quadrupole_coupling_size_MHz": 8.96, "highest_NQR_line_MHz": 2.64}, "N1": {"Vzz_1e21_V_per_m2": -8.54, "asymmetry": 0.13, "isotope": "14N", "quadrupole_coupling_size_MHz": 4.22, "highest_NQR_line_MHz": 3.3}, "N2": {"Vzz_1e21_V_per_m2": -8.71, "asymmetry": 0.09, "isotope": "14N", "quadrupole_coupling_size_MHz": 4.3, "highest_NQR_line_MHz": 3.32}, "S": {"Vzz_1e21_V_per_m2": -17.9, "asymmetry": 0.06, "isotope": "33S", "quadrupole_coupling_size_MHz": 30.1, "highest_NQR_line_MHz": 15.0}, "Br1": {"Vzz_1e21_V_per_m2": 1.52, "asymmetry": 0.64, "Vzz_axis": "at 69° to the line to its nearest atom, an H", "isotope": "79Br", "quadrupole_coupling_size_MHz": 11.4, "highest_NQR_line_MHz": 6.06}, "Br2": {"Vzz_1e21_V_per_m2": 78.1, "asymmetry": 0.05, "Vzz_axis": "towards a neighbouring C", "isotope": "79Br", "quadrupole_coupling_size_MHz": 583, "highest_NQR_line_MHz": 292}}}, "ground_state": {"method": "r²SCAN+rVV10", "program": "dft", "energy_above_hull_meV_per_atom": 224, "magnetic_order": "none"}, "notes_on_the_results": {"notes": ["By Löwdin's projections, Br1's p orbital along the axis of Vzz holds 1.91 electrons, and the two across it 1.91 each on average; Br2's p orbital along the axis of Vzz holds 1.19 electrons, and the two across it 1.96 each on average. These counts move charge from anions to cations, so they compare only between sites with like neighbours, and to about 0.03 electron. In our tests such counts followed large changes of a gradient, but not always those of about 10%."]}, "run_times": {"this_property": ["r²SCAN+rVV10 single point with electric field gradients (66 atoms, 60 k-points): 27 s on 16 vCPUs (AMD EPYC).", "r²SCAN+rVV10 single point (66 atoms, 60 k-points): 65 s on 16 vCPUs (Intel Xeon).", "Together these used 25 vCPU-minutes."]}}